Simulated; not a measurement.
{"formula": "Ca3Mn4Si4", "space_group": "I-43m", "property": "altermagnetism and spin splitting", "method": {"name": "r²SCAN", "program": "dft", "known_error": "Its classing of a given order agreed with a second analysis for all 137 antiferromagnets in our tests, so it is as sure as the calculated order and structure."}, "notes": ["These values belong to the calculated collinear order, which may well not be the real one, and another order would have others.", "The remaining notes are on the crystal's structure and ground state.", "r²SCAN can choose the wrong magnetic order, or give one to a crystal that really has none."], "caution": "The crystal's structure or ground state is in some doubt; see the notes after the results.", "structure": {"cell": {"a": 7.584}, "sites": [["Ca", "6b", 0, 0.5, 0.5], ["Mn", "8c", 0.129, 0.129, 0.129], ["Si", "8c", 0.3117, 0.3117, 0.3117]], "relaxed_in": "r²SCAN", "starting_structure": "a calculated one from the Alexandria database"}, "values": {"is_altermagnet": false, "largest_spin_moment_within_a_sphere_μB": 3.31, "best_other_order_less_best_altermagnet_meV_per_magnetic_atom": -35}, "ground_state": {"method": "r²SCAN", "program": "dft", "energy_above_hull_meV_per_atom": 123, "magnetic_order": "antiferromagnetic"}, "notes_on_the_results": {"notes": ["In the calculated order, spins are opposed in 2/3 of the Mn–Mn pairs at 2.77 Å. The real crystal's pattern can be another.", "It isn't an altermagnet, since a translation takes one spin's atoms to the other's, which makes the two spins' bands the same at every k-point. Of the orders that were searched, the best altermagnet lies 35 meV per Mn higher. That compares the best order of each sort on the structure and k-points of the search's rougher runs, and so leaves out what each gains by relaxing.", "The remaining notes are on the crystal's structure and ground state.", "In its magnetic order, a distortion strains the crystal by up to 0.7% and shifts atoms by up to 0.03 Å, which is averaged out in the structure that is given.", "Calculated moments can open a gap as narrow as this crystal's in one that is really a metal, as r²SCAN's do in TaSe₂, though a real gap may also be wider."]}}